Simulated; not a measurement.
{"material": "amorphous Ge₀.₉Y₀.₁O₁.₉₅ on GaN", "family": "amorphous insulators on GaN and silicon carbide", "design": {"channel": "GaN", "host": "Ge", "guest": "Y", "share": 0.1, "nitrogen": 0}, "what": "one periodic stack of amorphous Ge₀.₉Y₀.₁O₁.₉₅ and GaN(0001), with two interfaces", "formula": "Ga120Y4Ge36H18N120O87", "method": "Quenched from the melt with the learned potential PET-MAD, and partly relaxed in r²SCAN with the channel's inner planes held. The barriers use this stack's line-up, HSE06 edges for the channel, and dielectric-dependent PBE0 edges for the vibrating glass. The channel is two mirrored halves, whose backs are capped with hydrogen and face each other across a gap.", "check_against_measurements": {"summary": "Barriers for holes were compared with 18 photoemission values from three groups, mostly of simple oxides on GaN. A change of insulator within one group's values was 0.63 eV off, against 1.03 eV for predicting no change, but among the metal oxides alone it was hardly better than predicting no change. Barriers for electrons failed the same check (1.6 eV off, no better than no change), and oxynitrides, the interface's own dipole and the other properties are unchecked.", "properties": {"barrier for holes": {"bar": "missed, with an error in a change of 0.63 eV, where 0.5 was allowed and predicting no change gives 1.03", "least_change_taken_as_resolved": "0.65 eV"}}, "failed": {"barrier for electrons": "an error in a change of 1.63 eV, against a bar of 0.50 and 1.60 for predicting no change"}}, "known_limit": "Against 12 measured cases on GaN and SiC, ten of this method's conduction edges were within about 0.8 eV, as often high as low. MgO's was about 3 eV too low, and that of an oxide of Al and Ti 1.5 eV too high. So a change in the barrier for electrons between insulators was no better than predicting none.", "caveats": ["By our own rule, a cell is partly crystallised if its cations' strongest Bragg peak is over half a perfect crystal's. Glassy ones have 0.15 to 0.4 of it, and some lie between.", "The hybrid's gaps of these glasses can miss those of real films by about 2 eV either way. Silica's is 9.9 eV against a measured 8.9 (Afanas'ev and Stesmans, 2000), and MgO's barriers on GaN are 2.3 eV for holes and 0.1 for electrons, against a measured 1.2 and 2.8 (Supardan and colleagues, 2019)."], "quench_ps": 13.8, "partly_crystallised": false, "strongest_bragg_peak_of_the_cations": 0.221, "barriers_ev": {"electrons": 1.202, "holes": 1.897}, "r2scan_gap_at_one_k_point_ev": 2.379, "largest_force_left_ev_angstrom": 0.069, "structure_from_learned_potential": {"lattice_angstrom": [[9.567, 5.524, 0.0], [-9.567, 5.524, 0.0], [0.0, 0.0, 48.203]], "sites_fractional": [["Ga", 0.0044, 0.5058, 0.5815], ["Ga", 0.1805, 0.8381, 0.5835], ["Ga", 0.0066, 0.0124, 0.5855], ["Ga", 0.171, 0.3389, 0.5802], ["Ga", 0.3398, 0.6744, 0.5819], ["Ga", 0.3406, 0.1781, 0.5814], ["Ga", 0.5046, 0.5038, 0.5833], ["Ga", 0.6687, 0.8373, 0.5838], ["Ga", 0.5057, 0.0096, 0.5804], ["Ga", 0.6733, 0.3434, 0.5802], ["Ga", 0.8411, 0.6761, 0.5819], ["Ga", 0.8383, 0.1703, 0.5796], ["N", 0.1725, 0.671, 0.5681], ["N", 0.3383, 0.0095, 0.5688], ["N", 0.1695, 0.172, 0.5688], ["N", 0.3388, 0.505, 0.5686], ["N", 0.5041, 0.8408, 0.5691], ["N", 0.5074, 0.3427, 0.5678], ["N", 0.6724, 0.6729, 0.5694], ["N", 0.8368, 0.0001, 0.5695], ["N", 0.6718, 0.1735, 0.5673], ["N", 0.8417, 0.5108, 0.5683], ["N", 0.0132, 0.8462, 0.5712], ["N", 0.0042, 0.3388, 0.5678], ["Ga", 0.1675, 0.6674, 0.5281], ["Ga", 0.3334, 0.001, 0.5283], ["Ga", 0.1662, 0.1665, 0.5284], ["Ga", 0.3345, 0.5006, 0.5283], ["Ga", 0.5007, 0.8339, 0.5284], ["Ga", 0.5009, 0.335, 0.5279], ["Ga", 0.6672, 0.6673, 0.5288], ["Ga", 0.8338, 0.9988, 0.5288], ["Ga", 0.6671, 0.1675, 0.5275], ["Ga", 0.8348, 0.5018, 0.528], ["Ga", 0.0027, 0.8361, 0.5295], ["Ga", 0.0006, 0.3344, 0.5277], ["N", 0.0, 0.5, 0.5149], ["N", 0.1667, 0.8333, 0.5149], ["N", 0.0, 0.0, 0.5149], ["N", 0.1667, 0.3333, 0.5149], ["N", 0.3333, 0.6667, 0.5149], ["N", 0.3333, 0.1667, 0.5149], ["N", 0.5, 0.5, 0.5149], ["N", 0.6667, 0.8333, 0.5149], ["N", 0.5, 0.0, 0.5149], ["N", 0.6667, 0.3333, 0.5149], ["N", 0.8333, 0.6667, 0.5149], ["N", 0.8333, 0.1667, 0.5149], ["Ga", 0.0, 0.5, 0.4743], ["Ga", 0.1667, 0.8333, 0.4743], ["Ga", 0.0, 0.0, 0.4743], ["Ga", 0.1667, 0.3333, 0.4743], ["Ga", 0.3333, 0.6667, 0.4743], ["Ga", 0.3333, 0.1667, 0.4743], ["Ga", 0.5, 0.5, 0.4743], ["Ga", 0.6667, 0.8333, 0.4743], ["Ga", 0.5, 0.0, 0.4743], ["Ga", 0.6667, 0.3333, 0.4743], ["Ga", 0.8333, 0.6667, 0.4743], ["Ga", 0.8333, 0.1667, 0.4743], ["N", 0.1667, 0.6667, 0.461], ["N", 0.3333, 1.0, 0.461], ["N", 0.1667, 0.1667, 0.461], ["N", 0.3333, 0.5, 0.461], ["N", 0.5, 0.8333, 0.461], ["N", 0.5, 0.3333, 0.461], ["N", 0.6667, 0.6667, 0.461], ["N", 0.8333, 1.0, 0.461], ["N", 0.6667, 0.1667, 0.461], ["N", 0.8333, 0.5, 0.461], ["N", 0.0, 0.8333, 0.461], ["N", 1.0, 0.3333, 0.461], ["Ga", 0.1667, 0.6667, 0.4204], ["Ga", 0.3333, 1.0, 0.4204], ["Ga", 0.1667, 0.1667, 0.4204], ["Ga", 0.3333, 0.5, 0.4204], ["Ga", 0.5, 0.8333, 0.4204], ["Ga", 0.5, 0.3333, 0.4204], ["Ga", 0.6667, 0.6667, 0.4204], ["Ga", 0.8333, 1.0, 0.4204], ["Ga", 0.6667, 0.1667, 0.4204], ["Ga", 0.8333, 0.5, 0.4204], ["Ga", 0.0, 0.8333, 0.4204], ["Ga", 1.0, 0.3333, 0.4204], ["N", 0.0, 0.5, 0.4071], ["N", 0.1667, 0.8333, 0.4071], ["N", 0.0, 0.0, 0.4071], ["N", 0.1667, 0.3333, 0.4071], ["N", 0.3333, 0.6667, 0.4071], ["N", 0.3333, 0.1667, 0.4071], ["N", 0.5, 0.5, 0.4071], ["N", 0.6667, 0.8333, 0.4071], ["N", 0.5, 0.0, 0.4071], ["N", 0.6667, 0.3333, 0.4071], ["N", 0.8333, 0.6667, 0.4071], ["N", 0.8333, 0.1667, 0.4071], ["Ga", 0.0, 0.5, 0.3665], ["Ga", 0.1667, 0.8333, 0.3665], ["Ga", 0.0, 0.0, 0.3665], ["Ga", 0.1667, 0.3333, 0.3665], ["Ga", 0.3333, 0.6667, 0.3665], ["Ga", 0.3333, 0.1667, 0.3665], ["Ga", 0.5, 0.5, 0.3665], ["Ga", 0.6667, 0.8333, 0.3665], ["Ga", 0.5, 0.0, 0.3665], ["Ga", 0.6667, 0.3333, 0.3665], ["Ga", 0.8333, 0.6667, 0.3665], ["Ga", 0.8333, 0.1667, 0.3665], ["N", 0.1667, 0.6667, 0.3533], ["N", 0.3333, 1.0, 0.3533], ["N", 0.1667, 0.1667, 0.3533], ["N", 0.3333, 0.5, 0.3533], ["N", 0.5, 0.8333, 0.3533], ["N", 0.5, 0.3333, 0.3533], ["N", 0.6667, 0.6667, 0.3533], ["N", 0.8333, 1.0, 0.3533], ["N", 0.6667, 0.1667, 0.3533], ["N", 0.8333, 0.5, 0.3533], ["N", 0.0, 0.8333, 0.3533], ["N", 1.0, 0.3333, 0.3533], ["H", 0.3333, 1.0, 0.3321], ["H", 0.1667, 0.1667, 0.3321], ["H", 0.3333, 0.5, 0.3321], ["H", 0.5, 0.8333, 0.3321], ["H", 0.6667, 0.6667, 0.3321], ["H", 0.6667, 0.1667, 0.3321], ["H", 0.8333, 0.5, 0.3321], ["H", 0.0, 0.8333, 0.3321], ["H", 1.0, 0.3333, 0.3321], ["Ga", 0.991, 0.4921, 0.9973], ["Ga", 0.1653, 0.8336, 0.0012], ["Ga", 0.9989, 0.9957, 0.0003], ["Ga", 0.1673, 0.3272, 0.0007], ["Ga", 0.3362, 0.6619, 0.9966], ["Ga", 0.3335, 0.1669, 0.0003], ["Ga", 0.5026, 0.4971, 0.0019], ["Ga", 0.6666, 0.8308, 0.0012], ["Ga", 0.4972, 0.996, 0.9993], ["Ga", 0.6639, 0.3316, 0.0006], ["Ga", 0.8373, 0.6645, 0.0001], ["Ga", 0.8347, 0.1661, 0.0019], ["N", 0.1657, 0.6616, 0.0095], ["N", 0.3325, 0.9981, 0.0139], ["N", 0.1646, 0.1603, 0.014], ["N", 0.3328, 0.4979, 0.0129], ["N", 0.4965, 0.828, 0.0124], ["N", 0.4981, 0.3298, 0.0145], ["N", 0.6715, 0.6666, 0.0136], ["N", 0.8333, 0.9985, 0.0141], ["N", 0.6649, 0.1624, 0.0129], ["N", 0.8324, 0.4965, 0.014], ["N", 1.0, 0.8314, 0.0142], ["N", 0.0024, 0.3335, 0.013], ["Ga", 0.1666, 0.6652, 0.0524], ["Ga", 0.3335, 0.0002, 0.0539], ["Ga", 0.1665, 0.1655, 0.054], ["Ga", 0.3332, 0.5002, 0.0535], ["Ga", 0.4989, 0.8324, 0.0533], ["Ga", 0.4997, 0.3326, 0.0543], ["Ga", 0.6682, 0.6669, 0.0539], ["Ga", 0.8337, 0.9997, 0.0542], ["Ga", 0.666, 0.1659, 0.0536], ["Ga", 0.8336, 0.4996, 0.0538], ["Ga", 0.9998, 0.8332, 0.0541], ["Ga", 0.0007, 0.3341, 0.0536], ["N", 0.0, 0.5, 0.0672], ["N", 0.1667, 0.8333, 0.0672], ["N", 0.0, 0.0, 0.0672], ["N", 0.1667, 0.3333, 0.0672], ["N", 0.3333, 0.6667, 0.0672], ["N", 0.3333, 0.1667, 0.0672], ["N", 0.5, 0.5, 0.0672], ["N", 0.6667, 0.8333, 0.0672], ["N", 0.5, 0.0, 0.0672], ["N", 0.6667, 0.3333, 0.0672], ["N", 0.8333, 0.6667, 0.0672], ["N", 0.8333, 0.1667, 0.0672], ["Ga", 0.0, 0.5, 0.1078], ["Ga", 0.1667, 0.8333, 0.1078], ["Ga", 0.0, 0.0, 0.1078], ["Ga", 0.1667, 0.3333, 0.1078], ["Ga", 0.3333, 0.6667, 0.1078], ["Ga", 0.3333, 0.1667, 0.1078], ["Ga", 0.5, 0.5, 0.1078], ["Ga", 0.6667, 0.8333, 0.1078], ["Ga", 0.5, 0.0, 0.1078], ["Ga", 0.6667, 0.3333, 0.1078], ["Ga", 0.8333, 0.6667, 0.1078], ["Ga", 0.8333, 0.1667, 0.1078], ["N", 0.1667, 0.6667, 0.121], ["N", 0.3333, 1.0, 0.121], ["N", 0.1667, 0.1667, 0.121], ["N", 0.3333, 0.5, 0.121], ["N", 0.5, 0.8333, 0.121], ["N", 0.5, 0.3333, 0.121], ["N", 0.6667, 0.6667, 0.121], ["N", 0.8333, 1.0, 0.121], ["N", 0.6667, 0.1667, 0.121], ["N", 0.8333, 0.5, 0.121], ["N", 0.0, 0.8333, 0.121], ["N", 1.0, 0.3333, 0.121], ["Ga", 0.1667, 0.6667, 0.1616], ["Ga", 0.3333, 1.0, 0.1616], ["Ga", 0.1667, 0.1667, 0.1616], ["Ga", 0.3333, 0.5, 0.1616], ["Ga", 0.5, 0.8333, 0.1616], ["Ga", 0.5, 0.3333, 0.1616], ["Ga", 0.6667, 0.6667, 0.1616], ["Ga", 0.8333, 1.0, 0.1616], ["Ga", 0.6667, 0.1667, 0.1616], ["Ga", 0.8333, 0.5, 0.1616], ["Ga", 0.0, 0.8333, 0.1616], ["Ga", 1.0, 0.3333, 0.1616], ["N", 0.0, 0.5, 0.1749], ["N", 0.1667, 0.8333, 0.1749], ["N", 0.0, 0.0, 0.1749], ["N", 0.1667, 0.3333, 0.1749], ["N", 0.3333, 0.6667, 0.1749], ["N", 0.3333, 0.1667, 0.1749], ["N", 0.5, 0.5, 0.1749], ["N", 0.6667, 0.8333, 0.1749], ["N", 0.5, 0.0, 0.1749], ["N", 0.6667, 0.3333, 0.1749], ["N", 0.8333, 0.6667, 0.1749], ["N", 0.8333, 0.1667, 0.1749], ["Ga", 0.0, 0.5, 0.2155], ["Ga", 0.1667, 0.8333, 0.2155], ["Ga", 0.0, 0.0, 0.2155], ["Ga", 0.1667, 0.3333, 0.2155], ["Ga", 0.3333, 0.6667, 0.2155], ["Ga", 0.3333, 0.1667, 0.2155], ["Ga", 0.5, 0.5, 0.2155], ["Ga", 0.6667, 0.8333, 0.2155], ["Ga", 0.5, 0.0, 0.2155], ["Ga", 0.6667, 0.3333, 0.2155], ["Ga", 0.8333, 0.6667, 0.2155], ["Ga", 0.8333, 0.1667, 0.2155], ["N", 0.1667, 0.6667, 0.2288], ["N", 0.3333, 1.0, 0.2288], ["N", 0.1667, 0.1667, 0.2288], ["N", 0.3333, 0.5, 0.2288], ["N", 0.5, 0.8333, 0.2288], ["N", 0.5, 0.3333, 0.2288], ["N", 0.6667, 0.6667, 0.2288], ["N", 0.8333, 1.0, 0.2288], ["N", 0.6667, 0.1667, 0.2288], ["N", 0.8333, 0.5, 0.2288], ["N", 0.0, 0.8333, 0.2288], ["N", 1.0, 0.3333, 0.2288], ["H", 0.3333, 1.0, 0.25], ["H", 0.1667, 0.1667, 0.25], ["H", 0.3333, 0.5, 0.25], ["H", 0.5, 0.8333, 0.25], ["H", 0.6667, 0.6667, 0.25], ["H", 0.6667, 0.1667, 0.25], ["H", 0.8333, 0.5, 0.25], ["H", 0.0, 0.8333, 0.25], ["H", 1.0, 0.3333, 0.25], ["Y", 0.2057, 0.5806, 0.9165], ["O", 0.6341, 0.2101, 0.7156], ["O", 0.5971, 0.229, 0.7754], ["O", 0.8417, 0.0525, 0.9166], ["O", 0.4588, 0.9765, 0.9618], ["O", 0.4029, 0.2209, 0.7369], ["Y", 0.3872, 0.5051, 0.7568], ["Ge", 0.0375, 0.2559, 0.7581], ["O", 0.1664, 0.2869, 0.9641], ["Ge", 0.2783, 0.4517, 0.8528], ["Ge", 0.3328, 0.1896, 0.6508], ["O", 0.2473, 0.494, 0.7146], ["O", 0.3402, 0.1629, 0.9622], ["O", 0.1531, 0.3497, 0.62], ["O", 0.4887, 0.37, 0.8088], ["O", 0.1889, 0.5207, 0.6682], ["O", 0.6749, 0.8924, 0.7487], ["Ge", 0.5205, 0.1592, 0.7436], ["Ge", 0.9653, 0.8475, 0.7351], ["O", 0.8473, 0.1414, 0.9634], ["Ge", 0.7984, 0.4257, 0.942], ["O", 0.7607, 0.1197, 0.8441], ["Ge", 0.8226, 0.9701, 0.9491], ["Ge", 0.344, 0.7434, 0.8611], ["Ge", 0.7975, 0.9367, 0.7765], ["O", 0.8854, 0.7063, 0.6193], ["O", 0.0891, 0.6715, 0.9245], ["Y", 0.6476, 0.7431, 0.7072], ["O", 0.2351, 0.6634, 0.8108], ["O", 0.9401, 0.5993, 0.869], ["O", 0.8727, 0.8498, 0.7072], ["Ge", 0.3375, 0.0171, 0.9489], ["O", 0.3588, 0.6901, 0.7621], ["O", 0.1308, 0.998, 0.7362], ["O", 0.0592, 0.3371, 0.9185], ["Ge", 0.0725, 0.379, 0.6974], ["O", 0.6335, 0.8233, 0.6213], ["Ge", 0.0171, 0.7625, 0.9398], ["O", 0.0133, 0.0557, 0.6235], ["O", 0.4908, 0.6271, 0.7968], ["O", 0.7642, 0.8912, 0.8129], ["O", 0.9115, 0.1197, 0.7779], ["O", 0.7019, 0.3506, 0.6176], ["O", 0.941, 0.7989, 0.9107], ["O", 0.9705, 0.0398, 0.8562], ["O", 0.4911, 0.1118, 0.8269], ["O", 0.4706, 0.796, 0.8362], ["Ge", 0.125, 0.1225, 0.8753], ["Ge", 0.5331, 0.6649, 0.6383], ["Ge", 0.1877, 0.2873, 0.9293], ["O", 0.9622, 0.9574, 0.9623], ["O", 0.6894, 0.6756, 0.6633], ["O", 0.9932, 0.2588, 0.6687], ["Ge", 0.0374, 0.6421, 0.7026], ["O", 0.524, 0.0869, 0.8797], ["Ge", 0.3694, 0.9506, 0.6406], ["O", 0.9493, 0.4402, 0.96], ["O", 0.2044, 0.2648, 0.7612], ["O", 0.8859, 0.8467, 0.7673], ["O", 0.3328, 0.4514, 0.9193], ["O", 0.137, 0.1286, 0.9125], ["O", 0.5211, 0.5221, 0.6212], ["O", 0.361, 0.2404, 0.6166], ["O", 0.785, 0.2912, 0.9181], ["Ge", 0.8645, 0.494, 0.839], ["O", 0.4257, 0.7317, 0.8925], ["O", 0.0358, 0.5234, 0.6192], ["Ge", 0.4189, 0.7407, 0.8001], ["O", 0.1646, 0.8762, 0.9623], ["O", 0.4717, 0.787, 0.7148], ["O", 0.3507, 0.6372, 0.9567], ["O", 0.7578, 0.5138, 0.9168], ["Ge", 0.2492, 0.132, 0.7564], ["O", 0.7191, 0.2119, 0.6655], ["Ge", 0.4893, 0.8613, 0.7502], ["O", 0.252, 0.0065, 0.6488], ["Ge", 0.6308, 0.1641, 0.8501], ["O", 0.2155, 0.4064, 0.8191], ["O", 0.4618, 0.5515, 0.8581], ["O", 0.9949, 0.7044, 0.7321], ["Y", 0.6244, 0.5788, 0.8229], ["O", 0.2145, 0.2297, 0.6657], ["O", 0.5217, 0.9112, 0.7868], ["Ge", 0.8391, 0.6404, 0.8911], ["O", 0.6568, 0.3374, 0.9634], ["O", 0.7141, 0.345, 0.8524], ["O", 0.431, 0.978, 0.7402], ["O", 0.829, 0.1694, 0.6174], ["O", 0.6666, 0.8417, 0.9628], ["O", 0.5573, 0.5735, 0.7325], ["Ge", 0.7947, 0.9807, 0.8456], ["O", 0.5254, 0.506, 0.9647], ["Ge", 0.4721, 0.211, 0.8009], ["Ge", 0.3255, 0.6567, 0.6948], ["O", 0.3456, 0.6327, 0.6201], ["O", 0.9763, 0.4638, 0.7051], ["O", 0.527, 0.0593, 0.6192], ["O", 0.2026, 0.3038, 0.8725], ["O", 0.7104, 0.6468, 0.8702], ["O", 0.8128, 0.5761, 0.816], ["O", 0.9685, 0.4291, 0.8256], ["O", 0.0013, 0.2434, 0.7232], ["Ge", 0.8369, 0.6775, 0.6526], ["O", 0.4673, 0.6745, 0.6714], ["O", 0.9532, 0.6625, 0.6729], ["O", 0.5996, 0.6736, 0.9178], ["O", 0.2594, 0.8368, 0.8662], ["O", 0.0861, 0.4216, 0.7721], ["O", 0.2736, 0.8238, 0.616], ["Ge", 0.0719, 0.2018, 0.6445], ["O", 0.4599, 0.9736, 0.6722], ["O", 0.2997, 0.0955, 0.7882], ["O", 0.6865, 0.8694, 0.8712], ["O", 0.8891, 0.6532, 0.9638], ["O", 0.2185, 0.7359, 0.6961], ["O", 0.2474, 0.0783, 0.8634], ["Ge", 0.3411, 0.0078, 0.8794], ["Ge", 0.8836, 0.2221, 0.9291], ["Ge", 0.4676, 0.5823, 0.9421], ["O", 0.2957, 0.9839, 0.9144], ["Ge", 0.1752, 0.5155, 0.6325], ["O", 0.2117, 0.5591, 0.8662], ["Ge", 0.5762, 0.6978, 0.8827], ["Ge", 0.1187, 0.485, 0.8063], ["O", 0.4823, 0.2482, 0.6714], ["Ge", 0.7065, 0.207, 0.6301], ["Ge", 0.5623, 0.1536, 0.6829]]}, "structure_after_r2scan": {"lattice_angstrom": [[9.567, 5.524, 0.0], [-9.567, 5.524, 0.0], [0.0, 0.0, 48.203]], "sites_fractional": [["Ga", 0.002, 0.5036, 0.5811], ["Ga", 0.1777, 0.8354, 0.5832], ["Ga", 0.0041, 0.0101, 0.5853], ["Ga", 0.169, 0.337, 0.5804], ["Ga", 0.3371, 0.6719, 0.5817], ["Ga", 0.3384, 0.1761, 0.5812], ["Ga", 0.5023, 0.5018, 0.5833], ["Ga", 0.666, 0.8344, 0.5841], ["Ga", 0.5031, 0.0072, 0.5805], ["Ga", 0.6712, 0.341, 0.5807], ["Ga", 0.8386, 0.6737, 0.5822], ["Ga", 0.8358, 0.1683, 0.5802], ["N", 0.1705, 0.6691, 0.5679], ["N", 0.3361, 0.0072, 0.5689], ["N", 0.1676, 0.1704, 0.5688], ["N", 0.3366, 0.503, 0.5686], ["N", 0.502, 0.8388, 0.5692], ["N", 0.5058, 0.3408, 0.5679], ["N", 0.6705, 0.671, 0.5695], ["N", 0.8341, 0.9983, 0.5697], ["N", 0.6696, 0.1714, 0.5676], ["N", 0.8388, 0.5084, 0.5685], ["N", 0.0105, 0.8436, 0.5714], ["N", 0.0018, 0.3361, 0.5679], ["Ga", 0.1674, 0.6671, 0.528], ["Ga", 0.3333, 0.0009, 0.5283], ["Ga", 0.1661, 0.1665, 0.5284], ["Ga", 0.3342, 0.5003, 0.5283], ["Ga", 0.5005, 0.8338, 0.5284], ["Ga", 0.5009, 0.335, 0.528], ["Ga", 0.667, 0.6671, 0.5289], ["Ga", 0.8333, 0.9986, 0.5289], ["Ga", 0.6669, 0.1674, 0.5277], ["Ga", 0.8341, 0.5014, 0.5281], ["Ga", 0.0021, 0.8356, 0.5295], ["Ga", 0.0003, 0.3339, 0.5278], ["N", 0.0, 0.5, 0.5149], ["N", 0.1667, 0.8333, 0.5149], ["N", 0.0, 0.0, 0.5149], ["N", 0.1667, 0.3333, 0.5149], ["N", 0.3333, 0.6667, 0.5149], ["N", 0.3333, 0.1667, 0.5149], ["N", 0.5, 0.5, 0.5149], ["N", 0.6667, 0.8333, 0.5149], ["N", 0.5, 0.0, 0.5149], ["N", 0.6667, 0.3333, 0.5149], ["N", 0.8333, 0.6667, 0.5149], ["N", 0.8333, 0.1667, 0.5149], ["Ga", 0.0, 0.5, 0.4743], ["Ga", 0.1667, 0.8333, 0.4743], ["Ga", 0.0, 0.0, 0.4743], ["Ga", 0.1667, 0.3333, 0.4743], ["Ga", 0.3333, 0.6667, 0.4743], ["Ga", 0.3333, 0.1667, 0.4743], ["Ga", 0.5, 0.5, 0.4743], ["Ga", 0.6667, 0.8333, 0.4743], ["Ga", 0.5, 0.0, 0.4743], ["Ga", 0.6667, 0.3333, 0.4743], ["Ga", 0.8333, 0.6667, 0.4743], ["Ga", 0.8333, 0.1667, 0.4743], ["N", 0.1667, 0.6667, 0.461], ["N", 0.3333, 1.0, 0.461], ["N", 0.1667, 0.1667, 0.461], ["N", 0.3333, 0.5, 0.461], ["N", 0.5, 0.8333, 0.461], ["N", 0.5, 0.3333, 0.461], ["N", 0.6667, 0.6667, 0.461], ["N", 0.8333, 1.0, 0.461], ["N", 0.6667, 0.1667, 0.461], ["N", 0.8333, 0.5, 0.461], ["N", 0.0, 0.8333, 0.461], ["N", 1.0, 0.3333, 0.461], ["Ga", 0.1667, 0.6667, 0.4204], ["Ga", 0.3333, 1.0, 0.4204], ["Ga", 0.1667, 0.1667, 0.4204], ["Ga", 0.3333, 0.5, 0.4204], ["Ga", 0.5, 0.8333, 0.4204], ["Ga", 0.5, 0.3333, 0.4204], ["Ga", 0.6667, 0.6667, 0.4204], ["Ga", 0.8333, 1.0, 0.4204], ["Ga", 0.6667, 0.1667, 0.4204], ["Ga", 0.8333, 0.5, 0.4204], ["Ga", 0.0, 0.8333, 0.4204], ["Ga", 1.0, 0.3333, 0.4204], ["N", 0.0, 0.5, 0.4071], ["N", 0.1667, 0.8333, 0.4071], ["N", 0.0, 0.0, 0.4071], ["N", 0.1667, 0.3333, 0.4071], ["N", 0.3333, 0.6667, 0.4071], ["N", 0.3333, 0.1667, 0.4071], ["N", 0.5, 0.5, 0.4071], ["N", 0.6667, 0.8333, 0.4071], ["N", 0.5, 0.0, 0.4071], ["N", 0.6667, 0.3333, 0.4071], ["N", 0.8333, 0.6667, 0.4071], ["N", 0.8333, 0.1667, 0.4071], ["Ga", 0.0, 0.5, 0.3665], ["Ga", 0.1667, 0.8333, 0.3665], ["Ga", 0.0, 0.0, 0.3665], ["Ga", 0.1667, 0.3333, 0.3665], ["Ga", 0.3333, 0.6667, 0.3665], ["Ga", 0.3333, 0.1667, 0.3665], ["Ga", 0.5, 0.5, 0.3665], ["Ga", 0.6667, 0.8333, 0.3665], ["Ga", 0.5, 0.0, 0.3665], ["Ga", 0.6667, 0.3333, 0.3665], ["Ga", 0.8333, 0.6667, 0.3665], ["Ga", 0.8333, 0.1667, 0.3665], ["N", 0.1667, 0.6667, 0.3533], ["N", 0.3333, 1.0, 0.3533], ["N", 0.1667, 0.1667, 0.3533], ["N", 0.3333, 0.5, 0.3533], ["N", 0.5, 0.8333, 0.3533], ["N", 0.5, 0.3333, 0.3533], ["N", 0.6667, 0.6667, 0.3533], ["N", 0.8333, 1.0, 0.3533], ["N", 0.6667, 0.1667, 0.3533], ["N", 0.8333, 0.5, 0.3533], ["N", 0.0, 0.8333, 0.3533], ["N", 1.0, 0.3333, 0.3533], ["H", 0.3333, 1.0, 0.3321], ["H", 0.1667, 0.1667, 0.3321], ["H", 0.3333, 0.5, 0.3321], ["H", 0.5, 0.8333, 0.3321], ["H", 0.6667, 0.6667, 0.3321], ["H", 0.6667, 0.1667, 0.3321], ["H", 0.8333, 0.5, 0.3321], ["H", 0.0, 0.8333, 0.3321], ["H", 1.0, 0.3333, 0.3321], ["Ga", 0.9892, 0.4912, 0.9974], ["Ga", 0.1624, 0.8324, 0.0013], ["Ga", 0.9964, 0.9946, 0.9999], ["Ga", 0.165, 0.3259, 0.0005], ["Ga", 0.3324, 0.6603, 0.997], ["Ga", 0.3315, 0.1662, 0.0003], ["Ga", 0.4999, 0.4959, 0.002], ["Ga", 0.6636, 0.8294, 0.0013], ["Ga", 0.4942, 0.9948, 0.999], ["Ga", 0.6623, 0.3307, 0.0009], ["Ga", 0.8347, 0.6631, 0.0001], ["Ga", 0.8323, 0.1648, 0.0017], ["N", 0.1632, 0.6611, 0.0098], ["N", 0.3302, 0.9972, 0.0138], ["N", 0.1626, 0.1592, 0.0139], ["N", 0.33, 0.4965, 0.013], ["N", 0.4939, 0.8273, 0.0124], ["N", 0.4964, 0.3289, 0.0145], ["N", 0.6689, 0.6651, 0.0135], ["N", 0.8314, 0.9975, 0.014], ["N", 0.6626, 0.1609, 0.0128], ["N", 0.8313, 0.4961, 0.014], ["N", 0.9973, 0.8304, 0.0141], ["N", 0.9998, 0.3322, 0.0128], ["Ga", 0.1662, 0.6651, 0.0525], ["Ga", 0.3333, 0.0002, 0.0539], ["Ga", 0.1662, 0.1653, 0.0539], ["Ga", 0.3326, 0.4999, 0.0536], ["Ga", 0.4985, 0.8325, 0.0533], ["Ga", 0.4994, 0.3324, 0.0544], ["Ga", 0.6678, 0.6667, 0.0539], ["Ga", 0.8336, 0.9997, 0.0541], ["Ga", 0.6656, 0.1656, 0.0536], ["Ga", 0.8335, 0.4997, 0.0539], ["Ga", 0.9994, 0.8332, 0.0542], ["Ga", 0.0003, 0.3339, 0.0535], ["N", 0.0, 0.5, 0.0672], ["N", 0.1667, 0.8333, 0.0672], ["N", 0.0, 0.0, 0.0672], ["N", 0.1667, 0.3333, 0.0672], ["N", 0.3333, 0.6667, 0.0672], ["N", 0.3333, 0.1667, 0.0672], ["N", 0.5, 0.5, 0.0672], ["N", 0.6667, 0.8333, 0.0672], ["N", 0.5, 0.0, 0.0672], ["N", 0.6667, 0.3333, 0.0672], ["N", 0.8333, 0.6667, 0.0672], ["N", 0.8333, 0.1667, 0.0672], ["Ga", 0.0, 0.5, 0.1078], ["Ga", 0.1667, 0.8333, 0.1078], ["Ga", 0.0, 0.0, 0.1078], ["Ga", 0.1667, 0.3333, 0.1078], ["Ga", 0.3333, 0.6667, 0.1078], ["Ga", 0.3333, 0.1667, 0.1078], ["Ga", 0.5, 0.5, 0.1078], ["Ga", 0.6667, 0.8333, 0.1078], ["Ga", 0.5, 0.0, 0.1078], ["Ga", 0.6667, 0.3333, 0.1078], ["Ga", 0.8333, 0.6667, 0.1078], ["Ga", 0.8333, 0.1667, 0.1078], ["N", 0.1667, 0.6667, 0.121], ["N", 0.3333, 1.0, 0.121], ["N", 0.1667, 0.1667, 0.121], ["N", 0.3333, 0.5, 0.121], ["N", 0.5, 0.8333, 0.121], ["N", 0.5, 0.3333, 0.121], ["N", 0.6667, 0.6667, 0.121], ["N", 0.8333, 1.0, 0.121], ["N", 0.6667, 0.1667, 0.121], ["N", 0.8333, 0.5, 0.121], ["N", 0.0, 0.8333, 0.121], ["N", 1.0, 0.3333, 0.121], ["Ga", 0.1667, 0.6667, 0.1616], ["Ga", 0.3333, 1.0, 0.1616], ["Ga", 0.1667, 0.1667, 0.1616], ["Ga", 0.3333, 0.5, 0.1616], ["Ga", 0.5, 0.8333, 0.1616], ["Ga", 0.5, 0.3333, 0.1616], ["Ga", 0.6667, 0.6667, 0.1616], ["Ga", 0.8333, 1.0, 0.1616], ["Ga", 0.6667, 0.1667, 0.1616], ["Ga", 0.8333, 0.5, 0.1616], ["Ga", 0.0, 0.8333, 0.1616], ["Ga", 1.0, 0.3333, 0.1616], ["N", 0.0, 0.5, 0.1749], ["N", 0.1667, 0.8333, 0.1749], ["N", 0.0, 0.0, 0.1749], ["N", 0.1667, 0.3333, 0.1749], ["N", 0.3333, 0.6667, 0.1749], ["N", 0.3333, 0.1667, 0.1749], ["N", 0.5, 0.5, 0.1749], ["N", 0.6667, 0.8333, 0.1749], ["N", 0.5, 0.0, 0.1749], ["N", 0.6667, 0.3333, 0.1749], ["N", 0.8333, 0.6667, 0.1749], ["N", 0.8333, 0.1667, 0.1749], ["Ga", 0.0, 0.5, 0.2155], ["Ga", 0.1667, 0.8333, 0.2155], ["Ga", 0.0, 0.0, 0.2155], ["Ga", 0.1667, 0.3333, 0.2155], ["Ga", 0.3333, 0.6667, 0.2155], ["Ga", 0.3333, 0.1667, 0.2155], ["Ga", 0.5, 0.5, 0.2155], ["Ga", 0.6667, 0.8333, 0.2155], ["Ga", 0.5, 0.0, 0.2155], ["Ga", 0.6667, 0.3333, 0.2155], ["Ga", 0.8333, 0.6667, 0.2155], ["Ga", 0.8333, 0.1667, 0.2155], ["N", 0.1667, 0.6667, 0.2288], ["N", 0.3333, 1.0, 0.2288], ["N", 0.1667, 0.1667, 0.2288], ["N", 0.3333, 0.5, 0.2288], ["N", 0.5, 0.8333, 0.2288], ["N", 0.5, 0.3333, 0.2288], ["N", 0.6667, 0.6667, 0.2288], ["N", 0.8333, 1.0, 0.2288], ["N", 0.6667, 0.1667, 0.2288], ["N", 0.8333, 0.5, 0.2288], ["N", 0.0, 0.8333, 0.2288], ["N", 1.0, 0.3333, 0.2288], ["H", 0.3333, 1.0, 0.25], ["H", 0.1667, 0.1667, 0.25], ["H", 0.3333, 0.5, 0.25], ["H", 0.5, 0.8333, 0.25], ["H", 0.6667, 0.6667, 0.25], ["H", 0.6667, 0.1667, 0.25], ["H", 0.8333, 0.5, 0.25], ["H", 0.0, 0.8333, 0.25], ["H", 1.0, 0.3333, 0.25], ["Y", 0.1824, 0.568, 0.9186], ["O", 0.6138, 0.1963, 0.7167], ["O", 0.573, 0.2124, 0.776], ["O", 0.8254, 0.0426, 0.9163], ["O", 0.4512, 0.9738, 0.9616], ["O", 0.3764, 0.1997, 0.7379], ["Y", 0.3626, 0.4859, 0.7566], ["Ge", 0.0139, 0.2355, 0.7591], ["O", 0.1492, 0.2768, 0.9642], ["Ge", 0.2538, 0.4384, 0.854], ["Ge", 0.3244, 0.1838, 0.6507], ["O", 0.2284, 0.4759, 0.7141], ["O", 0.333, 0.16, 0.9621], ["O", 0.1478, 0.3478, 0.6202], ["O", 0.465, 0.3511, 0.8103], ["O", 0.1731, 0.5179, 0.6679], ["O", 0.651, 0.8737, 0.7497], ["Ge", 0.4969, 0.1413, 0.7443], ["Ge", 0.9402, 0.8239, 0.7372], ["O", 0.837, 0.1348, 0.9631], ["Ge", 0.7964, 0.4289, 0.9421], ["O", 0.743, 0.1079, 0.8452], ["Ge", 0.8134, 0.9633, 0.9489], ["Ge", 0.3213, 0.7287, 0.8625], ["Ge", 0.7724, 0.9157, 0.7775], ["O", 0.8742, 0.7001, 0.6199], ["O", 0.0751, 0.6718, 0.9234], ["Y", 0.6278, 0.7256, 0.7078], ["O", 0.2063, 0.6458, 0.8103], ["O", 0.9211, 0.5941, 0.8686], ["O", 0.8519, 0.8298, 0.7089], ["Ge", 0.3285, 0.013, 0.9489], ["O", 0.333, 0.6708, 0.7621], ["O", 0.1033, 0.9769, 0.7389], ["O", 0.0448, 0.3259, 0.9183], ["Ge", 0.0535, 0.3621, 0.6986], ["O", 0.6281, 0.8175, 0.6217], ["Ge", 0.0066, 0.7647, 0.9396], ["O", 0.0078, 0.0536, 0.6232], ["O", 0.4633, 0.6073, 0.7972], ["O", 0.7402, 0.8747, 0.8141], ["O", 0.8883, 0.0984, 0.7786], ["O", 0.6954, 0.3445, 0.6183], ["O", 0.9254, 0.7965, 0.9105], ["O", 0.9485, 0.0228, 0.8571], ["O", 0.4741, 0.0968, 0.828], ["O", 0.4414, 0.7739, 0.8365], ["Ge", 0.104, 0.1075, 0.876], ["Ge", 0.5254, 0.6589, 0.6387], ["Ge", 0.1733, 0.2771, 0.9294], ["O", 0.9535, 0.9506, 0.962], ["O", 0.6774, 0.6667, 0.6638], ["O", 0.9826, 0.2481, 0.6691], ["Ge", 0.0182, 0.6253, 0.704], ["O", 0.5058, 0.075, 0.8808], ["Ge", 0.3596, 0.9445, 0.6406], ["O", 0.9521, 0.4469, 0.9595], ["O", 0.181, 0.2456, 0.7625], ["O", 0.857, 0.8212, 0.7691], ["O", 0.317, 0.4418, 0.9197], ["O", 0.1188, 0.1161, 0.9132], ["O", 0.513, 0.5166, 0.6212], ["O", 0.3568, 0.2344, 0.6167], ["O", 0.7796, 0.2923, 0.9181], ["Ge", 0.8414, 0.4818, 0.8398], ["O", 0.4046, 0.718, 0.8935], ["O", 0.0291, 0.5193, 0.6187], ["Ge", 0.39, 0.7201, 0.8004], ["O", 0.1566, 0.8719, 0.9624], ["O", 0.4512, 0.7683, 0.7152], ["O", 0.3371, 0.6296, 0.9573], ["O", 0.7461, 0.5093, 0.9169], ["Ge", 0.225, 0.1118, 0.7582], ["O", 0.7061, 0.199, 0.6665], ["Ge", 0.4648, 0.8415, 0.7505], ["O", 0.2421, 0.0005, 0.6489], ["Ge", 0.6135, 0.1528, 0.8514], ["O", 0.1889, 0.3916, 0.8205], ["O", 0.438, 0.5362, 0.8593], ["O", 0.9715, 0.6824, 0.7337], ["Y", 0.5977, 0.5613, 0.8236], ["O", 0.2079, 0.227, 0.6654], ["O", 0.4938, 0.8906, 0.7873], ["Ge", 0.823, 0.6362, 0.8912], ["O", 0.6567, 0.3359, 0.9638], ["O", 0.6955, 0.3331, 0.8546], ["O", 0.4103, 0.9608, 0.7403], ["O", 0.8232, 0.1661, 0.618], ["O", 0.6585, 0.8361, 0.9629], ["O", 0.5354, 0.5564, 0.7335], ["Ge", 0.7731, 0.9665, 0.8464], ["O", 0.5088, 0.4951, 0.9648], ["Ge", 0.4503, 0.1934, 0.8021], ["Ge", 0.3062, 0.6416, 0.6945], ["O", 0.3404, 0.6302, 0.6201], ["O", 0.9568, 0.4463, 0.7058], ["O", 0.52, 0.0526, 0.6197], ["O", 0.1825, 0.2888, 0.8732], ["O", 0.6903, 0.6378, 0.8707], ["O", 0.7849, 0.5581, 0.8164], ["O", 0.9414, 0.4134, 0.8259], ["O", 0.9808, 0.2255, 0.724], ["Ge", 0.8252, 0.6683, 0.6532], ["O", 0.4523, 0.6605, 0.6716], ["O", 0.9359, 0.6456, 0.6737], ["O", 0.5831, 0.6651, 0.9183], ["O", 0.2407, 0.8261, 0.867], ["O", 0.0596, 0.4003, 0.7729], ["O", 0.2639, 0.818, 0.6162], ["Ge", 0.0649, 0.1987, 0.6443], ["O", 0.4455, 0.9623, 0.6726], ["O", 0.2777, 0.0767, 0.7898], ["O", 0.6605, 0.858, 0.8717], ["O", 0.8784, 0.6508, 0.9633], ["O", 0.1995, 0.7212, 0.6987], ["O", 0.2275, 0.0656, 0.8637], ["Ge", 0.3231, 0.9971, 0.8798], ["Ge", 0.8691, 0.2127, 0.9286], ["Ge", 0.4514, 0.5724, 0.9423], ["O", 0.2784, 0.9778, 0.9148], ["Ge", 0.1695, 0.5148, 0.6323], ["O", 0.1874, 0.5452, 0.8677], ["Ge", 0.5545, 0.6856, 0.8832], ["Ge", 0.0917, 0.4676, 0.8068], ["O", 0.4719, 0.2393, 0.6719], ["Ge", 0.6985, 0.2003, 0.631], ["Ge", 0.5482, 0.1418, 0.6836]]}, "definitions": "The barrier for holes is the channel's valence edge less the insulator's, and that for electrons is the insulator's conduction edge less the channel's. By our own rule, the glass's valence edge passes over one filled level for every 20 anions, which in oxides usually puts it 0.2 to 0.7 eV under the highest, and with nitrogen can put it further. Its conduction edge passes over up to as many empty levels that are spread over fewer than ten atoms.", "run_times": ["r²SCAN and HSE06 on the channel's crystal (4 atoms): 11 s on 16 vCPUs (Intel Xeon).", "melt, quench and vibrations of the glass with PET-MAD, 6 runs (112 atoms): 849 to 1,936 s each on 4 vCPUs (AMD EPYC, Intel Xeon).", "r²SCAN relaxation of the glass in the DFT code, 6 runs (112 atoms): 132 to 622 s each on 16 vCPUs (AMD EPYC, Intel Xeon).", "levels of the glass in the DFT code, once with HSE06 and twice with dielectric-dependent PBE0, 6 runs (112 atoms): 370 to 989 s each on 16 vCPUs (AMD EPYC, Intel Xeon).", "melt and quench of the insulator on the channel with PET-MAD, 10 runs (295 atoms): 772 to 1,711 s each on 16 vCPUs (AMD EPYC, Intel Xeon).", "r²SCAN relaxation of the stack in the DFT code, 10 runs (385 atoms): 399 to 1,379 s each on 16 vCPUs (AMD EPYC, Intel Xeon)."]}